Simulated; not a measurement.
{"formula": "Sr3N2", "space_group": "Ia-3", "property": "elastic stiffness", "method": {"name": "r²SCAN, from the stresses under strains of about 1% with the atoms relaxed, at 0 K", "program": "dft", "known_error": "In our tests of r²SCAN on semiconductors and insulators without moments, the bulk modulus was typically 6% from the measured one (167 crystals), and the shear modulus 4%, mostly too high (57)."}, "notes": ["The constants are the independent ones, in Voigt's notation.", "The first three moduli are a polycrystal's, as Hill's means of Reuss's and Voigt's bounds, and they give the sound speeds and the Debye temperature. The hydrostatic bulk modulus is a single crystal's, in the limit of zero pressure. The minimum conductivity is Cahill's estimate of what vibrations alone would carry in the same solid fully disordered, at high temperature, and isn't the crystal's.", "An elastically stable crystal can still have unstable vibrations."], "structure": {"cell": {"a": 12.257}, "sites": [["Sr", "48e", 0.095, 0.1395, 0.6331], ["N", "8a", 0, 0, 0], ["N", "24d", 0.2933, 0, 0.25]], "relaxed_in": "r²SCAN", "starting_structure": "a calculated one from the Materials Project"}, "values": {"bulk_modulus_GPa": 54.8, "shear_modulus_GPa": 23.7, "young_modulus_GPa": 62.1, "poisson_ratio": 0.31, "elastically_stable": true, "elastic_constants_GPa": {"C11": 89.2, "C12": 37.6, "C44": 22.4}, "density_g_per_cm3": 4.2, "hydrostatic_bulk_modulus_GPa": 54.8, "bulk_modulus_bounds_GPa": [54.8, 54.8], "shear_modulus_bounds_GPa": [23.6, 23.8], "universal_anisotropy_index": 0.03, "bulk_over_shear_modulus": 2.31, "young_moduli_along_x_y_z_GPa": [66.9, 66.9, 66.9], "linear_compressibilities_along_x_y_z_per_TPa": [6.08, 6.08, 6.08], "longitudinal_sound_speed_km_per_s": 4.54, "transverse_sound_speed_km_per_s": 2.38, "mean_sound_speed_km_per_s": 2.66, "debye_temperature_K": 278, "minimum_lattice_thermal_conductivity_W_per_m_K": 0.64}, "ground_state": {"method": "r²SCAN", "program": "dft", "energy_above_hull_meV_per_atom": 20, "magnetic_order": "none"}, "notes_on_the_results": {"notes": ["The remaining notes are on the crystal's structure and ground state.", "At its size, the gap in r²SCAN is typically 20 to 40% too narrow, by our tests, and can be under half the real one."]}, "run_times": {"this_property": ["r²SCAN relaxation in a fixed cell for the elastic constants, 2 runs (40 atoms, 4×4×4 k-mesh): 68 s (4 steps) and 1.8 min (3 steps) on 16 vCPUs (AMD EPYC).", "r²SCAN relaxation in a fixed cell for the elastic constants (40 atoms, 4×4×4 k-mesh, 2 steps): 47 s on 4 vCPUs (AMD EPYC).", "Together these used 50 vCPU-minutes."]}}